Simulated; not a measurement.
{"formula": "Ag5HgSbO6", "space_group": "P-31c", "property": "plasma frequency and Fermi velocity", "method": {"name": "r²SCAN", "program": "The DFT code and BoltzTraP2 26.3.1", "known_error": "In our tests on 28 metals, its plasma frequencies missed the measured ones by 13% in the median and were mostly too high, most of all in the magnets Fe and FeSn, at 1.7 and 2.6 times the measured."}, "notes": ["BoltzTraP2 interpolated the bands from 3818 irreducible k-points. The sums over the Fermi surface are at 300 K, without spin–orbit coupling. The plasma frequency is Drude's, unscreened. All electrons are taken to have one mean free path λ, which isn't calculated. Correlations that make electrons heavier are left out.", "The remaining notes are on the crystal's structure and ground state.", "r²SCAN puts Cu's and Ag's filled d levels too high, so such a compound's gap is typically 0.8 to 1.5 eV too narrow, and can close."], "caution": "Some of these results are doubtful; see the notes after them.", "values": {"plasma_frequency_eV": 0.45, "rms_fermi_velocity_1e5_m_per_s": 2.08, "resistivity_times_mean_free_path_1e-16_ohm_m2": 668, "lowest_plasma_frequency_eV": 0.43, "highest_plasma_frequency_eV": 0.46, "resistivity_times_mean_free_path_along_best_axis_1e-16_ohm_m2": 647, "resistivity_times_mean_free_path_along_worst_axis_1e-16_ohm_m2": 712}, "structure": {"cell": {"a": 5.935, "c": 12.35}, "sites": [["Ag", "4e", 0, 0, 0.1185], ["Ag", "6g", 0.5, 0, 0], ["Hg", "2c", "1/3", "2/3", 0.25], ["Sb", "2d", "2/3", "1/3", 0.25], ["O", "12i", 0.0471, 0.3958, 0.658]], "relaxed_in": "r²SCAN", "starting_structure": "a calculated one from the Materials Project"}, "ground_state": {"method": "r²SCAN", "program": "dft", "energy_above_hull_meV_per_atom": 0, "magnetic_order": "none"}, "notes_on_the_results": {"notes": ["The plasma frequency is 0.46 eV in the ab plane and 0.43 along c, with a root mean square of 0.45. On their own k-mesh, these sums have 0.026 states per eV and atom at the Fermi level.", "The resistivity times λ is 647 × 10⁻¹⁶ Ω m² in the ab plane and 712 along c, with a harmonic mean of 668.", "In this method it has few carriers, whose number rests on a slight overlap of the bands, so these figures are only rough.", "The remaining notes are on the crystal's structure and ground state.", "Spin–orbit coupling takes the ground state's density of states at the Fermi level from 0.03 to 0.00 per eV per atom."]}, "run_times": {"this_property": ["r²SCAN single point with band energies, 19 runs (26 atoms, 150 k-points): from 13 s (bands at 35 k-points) to 1.9 min (bands at 545 k-points) on 16 vCPUs (AMD EPYC), summing to 24 min.", "BoltzTraP2, band interpolation and Boltzmann transport, 5 runs (26 atoms): from 3 s (6 bands, 35 irreducible k-points) to 12 s (5 bands, 1,328 irreducible k-points) on 4 vCPUs (AMD EPYC), summing to 25 s.", "BoltzTraP2, band interpolation and Boltzmann transport (26 atoms, 6 bands, 3,818 irreducible k-points): 55 s on 32 vCPUs (AMD EPYC).", "Together these used 6.9 vCPU-hours."]}}